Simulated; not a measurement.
{"formula": "Bi2TeO6", "space_group": "P2_1/c", "property": "point defect", "of": {"defect": "Te vacancy"}, "method": {"name": "HSE06 supercell at one k-point, with the atoms held where r²SCAN left them after a search in PBEsol, and corrected for its size", "program": "VASP 6.6.1, with our DFT code for the band gap and the permittivities, and pydefect 0.10.1 for the correction"}, "notes": ["Charges from +4 to −6 were calculated, in a supercell of 72 atoms whose images lie 10.9 Å apart. There, at one mean-value k-point, away from Γ, VASP relaxed 87 defect structures with PBEsol, and then, with r²SCAN, the best at each charge that the defect held. A relaxation stops, often at its first step in the second functional, once it is predicted to gain under 4 meV more in the first or 8 meV in the second, and that gain is counted. One that runs out of steps may have up to 50 meV left. The size correction (after Kumagai and Oba) uses a static permittivity of 11.3 to 17.4 by axis.", "Each charge's spin was chosen at a k-point that splits degenerate levels, and in PBEsol unless another came close there, so a higher one may be the true one. Only the nearest neighbours are listed, so longer bonds may be left out.", "In such a compound of Bi, HSE06's gap may be too wide as well as too narrow, and the levels' depths err with it.", "The remaining notes are on the crystal's structure and ground state.", "With spin–orbit coupling a gap in r²SCAN is usually too narrow, so it needn't be nearer the real one than the gap without."], "caution": "Some of these results are doubtful; see the notes after them.", "values": {"host_band_gap_eV": 4.92, "stable_charges": null, "transition_levels": [{"charges": "+3/+1", "above_valence_band_eV": null, "below_conduction_band_eV": null}, {"charges": "+1/-2", "above_valence_band_eV": null, "below_conduction_band_eV": null}, {"charges": "-2/-3", "above_valence_band_eV": 2.17, "below_conduction_band_eV": 2.74}, {"charges": "-3/-6", "above_valence_band_eV": 2.93, "below_conduction_band_eV": 1.99}]}, "structure": {"cell": {"a": 5.453, "b": 6.813, "c": 9.426, "beta": 123.48}, "sites": [["Bi", "4e", 0.2901, 0.1055, 0.7693], ["Te", "2a", 0, 0, 0], ["O", "4e", 0.1354, 0.0913, 0.2248], ["O", "4e", 0.2648, 0.7799, 0.0977], ["O", "4e", 0.3117, 0.1455, 0.0067]], "relaxed_in": "r²SCAN", "starting_structure": "a calculated one from the Open Quantum Materials Database"}, "ground_state": {"method": "r²SCAN", "program": "our DFT code", "energy_above_hull_meV_per_atom": 27, "magnetic_order": "none"}, "notes_on_the_results": {"notes": ["VASP then ran HSE06 on twelve of the defect's structures and on the perfect cell, with the atoms held. Those are the states that were stable in r²SCAN or might become so, and the hybrid hasn't tested any other charge. The valence-band top is the perfect cell's highest level, moved by r²SCAN's step from its k-point to the true top, and the gap of 4.9 eV is HSE06's by our DFT code. These values leave out spin–orbit coupling, which narrows the ground state's gap by 0.40 eV.", "The study in r²SCAN has these doubts. The closed shell at a charge of +2 came out unstable beside a stable open one, from whose structure it wasn't started. So a lower form or spin of it may have been missed, and its energy and levels aren't settled. The closed shell at a charge of 0 came out unstable beside a stable open one, from whose structure it wasn't started. So a lower form or spin of it may have been missed, and its energy and levels aren't settled. The hybrid ran only on its structures, so a level beside a charge of +2 and 0 isn't settled here either.", "As the Fermi level rises through the gap, the defect's charge seems to go from +3 to +1, then −2, then −3, then −6. (+3/+1) isn't settled, and came out 1.21 eV above the valence-band top and 3.71 eV below the conduction-band bottom. It takes more than one electron at once (negative U), and there the charge +2 lies 0.94 eV higher. (+1/−2) isn't settled, and came out 1.95 eV above the valence-band top and 2.96 eV below the conduction-band bottom. It takes more than one electron at once (negative U), and there the charge 0 lies 0.23 eV higher and −1 lies 0.20 eV higher. (−2/−3) lies 2.17 eV above the valence-band top and 2.74 eV below the conduction-band bottom. (−3/−6) lies 2.93 eV above the valence-band top and 1.99 eV below the conduction-band bottom. It takes more than one electron at once (negative U), and there the charge −4 lies 0.00 eV higher and −5 lies 0.41 eV higher.", "Counting from the valence-band top, the study from r²SCAN's energies, in the same gap, has (+4/+3) at 0.01 eV; (+3/+1) at 1.17 eV; (+1/−2) at 1.87 eV; (−2/−3) at 2.15 eV; (−3/−6) at 2.77 eV. Not all of that study's levels are settled.", "At a charge of −6, its 6 nearest O (at first 1.93 Å away) move by 0.1 to 0.6 Å outwards. At a charge of −3, with one unpaired electron and 95% of the atoms' spin on two O, one O atom nearby moves 1.2 Å, and then has 1 O at 1.32 Å, while one other O atom moves 0.8 Å. At a charge of −2, one O atom nearby moves 1.5 Å, and then has 2 O at 1.42 to 1.48 Å, while one other O atom moves 0.8 Å away from the site. At a charge of +1, with three unpaired electrons and 94% of the atoms' spin on four O, one O atom nearby moves 2.0 Å, and then has 1 O at 1.32 Å, while one other O atom moves 2.0 Å, and 4 atoms have between them formed 2 O–O bonds of 1.24 to 1.32 Å. At a charge of +3, with one unpaired electron and 78% of the atoms' spin on three O, one O atom nearby moves 1.5 Å, and then has 1 O at 1.38 Å, while 2 other O atoms move 1.2 to 1.5 Å, and 5 atoms have between them formed 3 O–O bonds of 1.23 to 1.38 Å.", "At a charge of +3, HSE06 leaves a force of 1.8 eV/Å, net of any in the perfect cell, on an atom, so that state might gain up to some tenths of an eV by relaxing.", "At a charge of +4 at least one starting structure didn't settle, or rearranged the whole cell, and is left out. At a charge of −4 or above, the vacancy's holes can bond the anions around it in many ways. So further starting structures brought those anions together, or moved one towards the empty site. The most promising new structures, if any, were also relaxed in r²SCAN, and count where it finds them clearly lower. A still lower one isn't ruled out. At a charge of −6 the correction for the cell's size is 5.0 eV. It takes the charge as a point, and hasn't been tested here at so high a charge, so what rests on that state is less sure than usual.", "The remaining notes are on the crystal's structure and ground state.", "The crystal's relaxation moved far from the starting structure.", "The crystal lies 27 meV per atom above another structure of this formula, one from our own calculations in space group P2_1/c too but with its atoms arranged differently.", "Another structure of this formula, one from the Materials Project in space group Cmce, lies 19 meV per atom below the crystal.", "Without spin–orbit coupling, a wide gap in r²SCAN of an oxide of Bi is typically within about 10% of the measured edge of absorption."], "on_the_method": {"known_error": "This sort of defect wasn't checked systematically, but donors' levels deeper than 0.1 eV were 0.3 eV from measured ones on average, and anion vacancies' 0.5 eV."}}, "run_times": {"this_property": ["Our DFT code, r²SCAN single point (18 atoms, 36 k-points): 10 s on 4 vCPUs (AMD EPYC).", "Our DFT code, HSE06 single point with band energies (18 atoms, 24 k-points, bands at 3 k-points): 87 s on 16 vCPUs (AMD EPYC).", "Our DFT code, r²SCAN single point with band energies (18 atoms, 72 k-points, bands at 4 k-points): 21 s on 4 vCPUs (AMD EPYC).", "Our DFT code, r²SCAN DFPT Γ-point phonons, permittivity and Born charges with their ground state (18 atoms, 36 k-points, further k-points of its own for the field's response): 46 s on 16 vCPUs (AMD EPYC).", "pydefect, finite-size charge corrections, 119 runs: 2 to 5 s each on 4 vCPUs, summing to 4.7 min.", "Its runs, timed or not, include those on the perfect crystal, and the semilocal search for the defect's structures."]}}